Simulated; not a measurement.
{"series": "Responses to fields and strains: GaN with 4 X on cation sites, in a cell of 48 formula units, as a film at -3% strain", "what_changes": "the element X", "about": "These values are gathered from the members' own records, and the series may have further members that aren't given here. A pair of members is compared in the methods that have both. The methods disagree on it if two put it in opposite orders, each by more than any stated margin, and it's otherwise too close to tell if one is within that margin. Signs are counted likewise. A percentage is null where the mean size is within the margin. Agreement between methods doesn't show that they're right.", "quantities": [{"quantity": "the wurtzite phase's static permittivity along c", "methods_and_checks": ["DFT, for one domain at 0 K, from structures that the learned potential PET-MAD proposed. Each functional has its own relaxations. Against measurements, the static permittivity of stress-free cells in r²SCAN+rVV10 had errors of +0 to +1% (2 values) in GaN."], "members": [{"member": "Sc", "r²SCAN+rVV10": 10.54, "r²SCAN": 10.64, "PBEsol": 11.15, "LDA": 10.72}, {"member": "B", "r²SCAN+rVV10": 10.88, "r²SCAN": 11.09, "PBEsol": 11.25, "LDA": 10.73}, {"member": "Y", "r²SCAN+rVV10": 10.95, "r²SCAN": 11.05, "PBEsol": 11.56, "LDA": 11.12}, {"member": "Gd", "r²SCAN+rVV10": 11.06, "r²SCAN": 11.16, "PBEsol": 11.67, "LDA": 11.23}, {"member": "La", "r²SCAN+rVV10": 12.11, "r²SCAN": 12.22, "PBEsol": 12.84, "LDA": 12.38}, {"member": "Lu", "r²SCAN+rVV10": 10.56, "r²SCAN": 10.66, "PBEsol": 11.17, "LDA": 10.73}, {"member": "In", "r²SCAN+rVV10": 10.49, "r²SCAN": 10.6, "PBEsol": 11.15, "LDA": 10.66}], "agreement": {"margin": 0.05, "all methods": {"on_each_member's_sign": {"agree": 7, "disagree": 0}, "on_each_pair's_order": {"agree": 15, "disagree": 0, "too_close_to_tell": 6}}, "r²SCAN against r²SCAN+rVV10": {"on_each_member's_sign": {"agree": 7, "disagree": 0}, "on_each_pair's_order": {"agree": 18, "disagree": 0, "too_close_to_tell": 3}, "mean_difference": 0.119, "mean_absolute_difference_as_percent_of_the_mean_size": 1.1, "mean_absolute_difference_in_changes_between_members_as_percent_of_their_mean_size": 5.7}, "PBEsol against r²SCAN+rVV10": {"on_each_member's_sign": {"agree": 7, "disagree": 0}, "on_each_pair's_order": {"agree": 18, "disagree": 0, "too_close_to_tell": 3}, "mean_difference": 0.6, "mean_absolute_difference_as_percent_of_the_mean_size": 5.5, "mean_absolute_difference_in_changes_between_members_as_percent_of_their_mean_size": 18.8}, "LDA against r²SCAN+rVV10": {"on_each_member's_sign": {"agree": 7, "disagree": 0}, "on_each_pair's_order": {"agree": 17, "disagree": 0, "too_close_to_tell": 4}, "mean_difference": 0.14, "mean_absolute_difference_as_percent_of_the_mean_size": 1.7, "mean_absolute_difference_in_changes_between_members_as_percent_of_their_mean_size": 20.3}}}, {"quantity": "the wurtzite phase's e33, in C/m²", "methods_and_checks": ["DFT, for one domain at 0 K, from structures that the learned potential PET-MAD proposed. Each functional has its own relaxations. This quantity wasn't checked against measurements in GaN."], "members": [{"member": "Sc", "r²SCAN+rVV10": 0.51, "r²SCAN": 0.45, "PBEsol": 0.47, "LDA": 0.53}, {"member": "B", "r²SCAN+rVV10": 0.06, "r²SCAN": -0.08, "PBEsol": 0.18, "LDA": 0.29}, {"member": "Y", "r²SCAN+rVV10": 0.6, "r²SCAN": 0.54, "PBEsol": 0.55, "LDA": 0.62}, {"member": "Gd", "r²SCAN+rVV10": 0.52, "r²SCAN": 0.46, "PBEsol": 0.48, "LDA": 0.55}, {"member": "La", "r²SCAN+rVV10": 0.53, "r²SCAN": 0.46, "PBEsol": 0.52, "LDA": 0.6}, {"member": "Lu", "r²SCAN+rVV10": 0.5, "r²SCAN": 0.44, "PBEsol": 0.45, "LDA": 0.51}, {"member": "In", "r²SCAN+rVV10": 0.53, "r²SCAN": 0.46, "PBEsol": 0.48, "LDA": 0.55}], "agreement": {"margin": 0.015, "all methods": {"on_each_member's_sign": {"agree": 6, "disagree": 1}, "on_each_pair's_order": {"agree": 14, "disagree": 0, "too_close_to_tell": 7}}, "r²SCAN against r²SCAN+rVV10": {"on_each_member's_sign": {"agree": 6, "disagree": 1}, "on_each_pair's_order": {"agree": 14, "disagree": 0, "too_close_to_tell": 7}, "mean_difference": -0.0743, "mean_absolute_difference_as_percent_of_the_mean_size": 16.0, "mean_absolute_difference_in_changes_between_members_as_percent_of_their_mean_size": 15.9}, "PBEsol against r²SCAN+rVV10": {"on_each_member's_sign": {"agree": 7, "disagree": 0}, "on_each_pair's_order": {"agree": 15, "disagree": 0, "too_close_to_tell": 6}, "mean_difference": -0.0171, "mean_absolute_difference_as_percent_of_the_mean_size": 11.1, "mean_absolute_difference_in_changes_between_members_as_percent_of_their_mean_size": 35.3}, "LDA against r²SCAN+rVV10": {"on_each_member's_sign": {"agree": 7, "disagree": 0}, "on_each_pair's_order": {"agree": 16, "disagree": 0, "too_close_to_tell": 5}, "mean_difference": 0.0571, "mean_absolute_difference_as_percent_of_the_mean_size": 12.3, "mean_absolute_difference_in_changes_between_members_as_percent_of_their_mean_size": 45.3}}}, {"quantity": "the wurtzite phase's d33 with its plane clamped, in pm/V", "methods_and_checks": ["DFT, for one domain at 0 K, from structures that the learned potential PET-MAD proposed. Each functional has its own relaxations. This quantity wasn't checked against measurements in GaN."], "members": [{"member": "Sc", "r²SCAN+rVV10": 1.2, "r²SCAN": 1.07, "PBEsol": 1.16, "LDA": 1.24}, {"member": "B", "r²SCAN+rVV10": 0.13, "r²SCAN": -0.18, "PBEsol": 0.4, "LDA": 0.59}, {"member": "Y", "r²SCAN+rVV10": 1.52, "r²SCAN": 1.38, "PBEsol": 1.47, "LDA": 1.56}, {"member": "Gd", "r²SCAN+rVV10": 1.33, "r²SCAN": 1.19, "PBEsol": 1.29, "LDA": 1.38}, {"member": "La", "r²SCAN+rVV10": 1.38, "r²SCAN": 1.22, "PBEsol": 1.44, "LDA": 1.55}, {"member": "Lu", "r²SCAN+rVV10": 1.22, "r²SCAN": 1.09, "PBEsol": 1.16, "LDA": 1.23}, {"member": "In", "r²SCAN+rVV10": 1.17, "r²SCAN": 1.04, "PBEsol": 1.13, "LDA": 1.22}], "agreement": {"margin": 0.05, "all methods": {"on_each_member's_sign": {"agree": 6, "disagree": 1}, "on_each_pair's_order": {"agree": 16, "disagree": 0, "too_close_to_tell": 5}}, "r²SCAN against r²SCAN+rVV10": {"on_each_member's_sign": {"agree": 6, "disagree": 1}, "on_each_pair's_order": {"agree": 17, "disagree": 0, "too_close_to_tell": 4}, "mean_difference": -0.163, "mean_absolute_difference_as_percent_of_the_mean_size": 14.3, "mean_absolute_difference_in_changes_between_members_as_percent_of_their_mean_size": 12.9}, "PBEsol against r²SCAN+rVV10": {"on_each_member's_sign": {"agree": 7, "disagree": 0}, "on_each_pair's_order": {"agree": 16, "disagree": 0, "too_close_to_tell": 5}, "mean_difference": 0.0143, "mean_absolute_difference_as_percent_of_the_mean_size": 7.0, "mean_absolute_difference_in_changes_between_members_as_percent_of_their_mean_size": 25.6}, "LDA against r²SCAN+rVV10": {"on_each_member's_sign": {"agree": 7, "disagree": 0}, "on_each_pair's_order": {"agree": 16, "disagree": 0, "too_close_to_tell": 5}, "mean_difference": 0.117, "mean_absolute_difference_as_percent_of_the_mean_size": 10.3, "mean_absolute_difference_in_changes_between_members_as_percent_of_their_mean_size": 34.3}}}, {"quantity": "the wurtzite phase's thickness coupling kt², in %", "methods_and_checks": ["DFT, for one domain at 0 K, from structures that the learned potential PET-MAD proposed. Each functional has its own relaxations. This quantity wasn't checked against measurements in GaN."], "members": [{"member": "Sc", "r²SCAN+rVV10": 0.6, "r²SCAN": 0.5, "PBEsol": 0.5, "LDA": 0.7}, {"member": "B", "r²SCAN+rVV10": 0.0, "r²SCAN": 0.0, "PBEsol": 0.1, "LDA": 0.2}, {"member": "Y", "r²SCAN+rVV10": 0.9, "r²SCAN": 0.8, "PBEsol": 0.8, "LDA": 1.0}, {"member": "Gd", "r²SCAN+rVV10": 0.7, "r²SCAN": 0.5, "PBEsol": 0.6, "LDA": 0.8}, {"member": "La", "r²SCAN+rVV10": 0.7, "r²SCAN": 0.5, "PBEsol": 0.7, "LDA": 0.8}, {"member": "Lu", "r²SCAN+rVV10": 0.7, "r²SCAN": 0.5, "PBEsol": 0.5, "LDA": 0.7}, {"member": "In", "r²SCAN+rVV10": 0.7, "r²SCAN": 0.5, "PBEsol": 0.6, "LDA": 0.7}], "agreement": {"margin": 0.15, "all methods": {"on_each_member's_sign": {"agree": 6, "disagree": 0, "too_close_to_tell": 1}, "on_each_pair's_order": {"agree": 10, "disagree": 0, "too_close_to_tell": 11}}, "r²SCAN against r²SCAN+rVV10": {"on_each_member's_sign": {"agree": 6, "disagree": 0, "too_close_to_tell": 1}, "on_each_pair's_order": {"agree": 11, "disagree": 0, "too_close_to_tell": 10}, "mean_difference": -0.143, "mean_absolute_difference_as_percent_of_the_mean_size": 23.3, "mean_absolute_difference_in_changes_between_members_as_percent_of_their_mean_size": 31.0}, "PBEsol against r²SCAN+rVV10": {"on_each_member's_sign": {"agree": 6, "disagree": 0, "too_close_to_tell": 1}, "on_each_pair's_order": {"agree": 10, "disagree": 0, "too_close_to_tell": 11}, "mean_difference": -0.0714, "mean_absolute_difference_as_percent_of_the_mean_size": 16.3, "mean_absolute_difference_in_changes_between_members_as_percent_of_their_mean_size": 37.9}, "LDA against r²SCAN+rVV10": {"on_each_member's_sign": {"agree": 6, "disagree": 0, "too_close_to_tell": 1}, "on_each_pair's_order": {"agree": 11, "disagree": 0, "too_close_to_tell": 10}, "mean_difference": 0.0857, "mean_absolute_difference_as_percent_of_the_mean_size": 14.0, "mean_absolute_difference_in_changes_between_members_as_percent_of_their_mean_size": 27.6}}}, {"quantity": "the wurtzite phase's C33, in GPa", "methods_and_checks": ["DFT, for one domain at 0 K, from structures that the learned potential PET-MAD proposed. Each functional has its own relaxations. Against measurements, the stiffness of stress-free cells in r²SCAN+rVV10 had errors of −2 to +5% (5 values) in GaN."], "members": [{"member": "Sc", "r²SCAN+rVV10": 424.0, "r²SCAN": 419.0, "PBEsol": 402.0, "LDA": 429.0}, {"member": "B", "r²SCAN+rVV10": 467.0, "r²SCAN": 454.0, "PBEsol": 453.0, "LDA": 487.0}, {"member": "Y", "r²SCAN+rVV10": 393.0, "r²SCAN": 388.0, "PBEsol": 372.0, "LDA": 398.0}, {"member": "Gd", "r²SCAN+rVV10": 392.0, "r²SCAN": 387.0, "PBEsol": 372.0, "LDA": 397.0}, {"member": "La", "r²SCAN+rVV10": 381.0, "r²SCAN": 375.0, "PBEsol": 359.0, "LDA": 384.0}, {"member": "Lu", "r²SCAN+rVV10": 409.0, "r²SCAN": 404.0, "PBEsol": 388.0, "LDA": 415.0}, {"member": "In", "r²SCAN+rVV10": 449.0, "r²SCAN": 443.0, "PBEsol": 425.0, "LDA": 456.0}], "agreement": {"margin": 1.5, "all methods": {"on_each_member's_sign": {"agree": 7, "disagree": 0}, "on_each_pair's_order": {"agree": 20, "disagree": 0, "too_close_to_tell": 1}}, "r²SCAN against r²SCAN+rVV10": {"on_each_member's_sign": {"agree": 7, "disagree": 0}, "on_each_pair's_order": {"agree": 20, "disagree": 0, "too_close_to_tell": 1}, "mean_difference": -6.43, "mean_absolute_difference_as_percent_of_the_mean_size": 1.5, "mean_absolute_difference_in_changes_between_members_as_percent_of_their_mean_size": 6.7}, "PBEsol against r²SCAN+rVV10": {"on_each_member's_sign": {"agree": 7, "disagree": 0}, "on_each_pair's_order": {"agree": 20, "disagree": 0, "too_close_to_tell": 1}, "mean_difference": -20.6, "mean_absolute_difference_as_percent_of_the_mean_size": 4.9, "mean_absolute_difference_in_changes_between_members_as_percent_of_their_mean_size": 8.7}, "LDA against r²SCAN+rVV10": {"on_each_member's_sign": {"agree": 7, "disagree": 0}, "on_each_pair's_order": {"agree": 20, "disagree": 0, "too_close_to_tell": 1}, "mean_difference": 7.29, "mean_absolute_difference_as_percent_of_the_mean_size": 1.7, "mean_absolute_difference_in_changes_between_members_as_percent_of_their_mean_size": 13.9}}}]}